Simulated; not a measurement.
{"formula": "MgCd2I6", "space_group": "C2/m", "property": "effective masses", "method": {"name": "r²SCAN+rVV10 without spin–orbit coupling or phonons, as the bare bands' conductivity masses, averaged over each edge's carriers at 300 K", "program": "The DFT code and BoltzTraP2 26.3.1", "known_error": "In our tests against HSE06 with spin–orbit coupling, r²SCAN's mean masses were 8% off for the electrons of 12 semiconductors and 13% off for the holes of nine, which were mostly too light."}, "notes": ["A carrier's mass is the harmonic mean over directions.", "The distance to the next band is the least at one k-point, among the states within 0.1 eV of the edge.", "Spin–orbit coupling on its heavy atoms can change the masses markedly.", "Coordinates of k are in the reciprocal axes of the conventional cell.", "The remaining notes are on the crystal's structure and ground state.", "The gap of a halide in r²SCAN+rVV10 is typically 25 to 35% too narrow, by our tests.", "With spin–orbit coupling a gap in r²SCAN+rVV10 is usually too narrow, so it needn't be nearer the real one than the gap without."], "caution": "Some of these results are doubtful; see the notes after them.", "values": {"electron_mass_mₑ": 0.61, "electron_masses_by_direction_mₑ": {"along b": 0.5, "at 3° from the normal to the ab plane": 0.58, "at 3° from a": 0.84}, "electron_mass_within_layers_mₑ": 0.57, "electron_density_of_states_mass_mₑ": 0.96, "effective_density_of_conduction_states_at_300_K_per_cm3": 2.4e+19, "conduction_bottom_at": "zone-boundary point k = (0.5, 0.5, 0)", "distance_to_the_next_conduction_band_eV": 0.54, "hole_mass_mₑ": 1.2, "hole_masses_by_direction_mₑ": {"along b": 1.0, "at 7° from a": 1.1, "at 7° from the normal to the ab plane": 1.4}, "hole_mass_within_layers_mₑ": 1.1, "hole_density_of_states_mass_mₑ": 3.7, "effective_density_of_valence_states_at_300_K_per_cm3": 1.8e+20, "valence_top_at": "near k = (1.15, 0.14, −0.37)", "distance_to_the_next_valence_band_eV": 0.03}, "structure": {"cell": {"a": 18.419, "b": 4.216, "c": 8.462, "beta": 103.44}, "sites": [["Mg", "2a", 0, 0, 0], ["Cd", "4i", 0.3336, 0, 0.6674], ["I", "4i", 0.1637, 0, 0.0809], ["I", "4i", 0.1666, 0, 0.5828], ["I", "4i", 0.5008, 0, 0.7585]], "relaxed_in": "r²SCAN+rVV10", "starting_structure": "a calculated one from the Alexandria database"}, "ground_state": {"method": "r²SCAN+rVV10", "program": "dft", "energy_above_hull_meV_per_atom": 3, "magnetic_order": "none"}, "notes_on_the_results": {"notes": ["HSE06 puts the valence top at zone-boundary point k = (0, 0, 0.5), so the holes' masses may differ from these."]}, "run_times": {"this_property": ["r²SCAN+rVV10 single point with band energies, 5 runs (9 atoms, 36 k-points): from 9 s (bands at 58 k-points) to 35 s (bands at 320 k-points) on 16 vCPUs (Intel Xeon), summing to 1.8 min.", "r²SCAN+rVV10 single point with band energies (9 atoms, 36 k-points, bands at 1 k-point): 12 s on 4 vCPUs (Intel Xeon).", "BoltzTraP2, band interpolation and Boltzmann transport (9 atoms, 7 bands, 568 irreducible k-points): 9 s on 4 vCPUs (AMD EPYC).", "Together these used 30 vCPU-minutes."]}}